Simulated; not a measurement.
{"formula": "BaSr3F8", "space_group": "Pm-3m", "property": "point defect", "of": {"defect": "Y on Sr's site"}, "method": {"name": "r²SCAN supercell at one k-point, searched from several starting structures in PBEsol, corrected for its size, and set against HSE06's band edges", "program": "VASP 6.6.1, with our DFT code for the band edges and the permittivity, and pydefect 0.10.1 for the correction"}, "notes": ["Only the nearest neighbours are listed, so longer bonds may be left out. Where Y has a partly filled d shell, its levels are less sure, since r²SCAN misplaces such a shell. HSE06 often makes so wide a gap too narrow, by a few tenths of an eV or, in the widest, by over 2 eV, so levels may lie further from one edge or both than is given, and one just inside the true gap may be missed. The edges' error also passes into the formation energies of charged states, and of those with a shallow or localised carrier.", "The remaining notes are on the crystal's structure and ground state.", "The gap of a halide in r²SCAN is typically 25 to 35% too narrow, by our tests."], "caution": "Some of these results are doubtful; see the notes after them.", "values": {"host_band_gap_eV": 8.62, "stable_charges": [1, 0], "further_charges_may_be_stable": true, "transition_levels": [{"charges": "+1/0", "above_valence_band_eV": null, "below_conduction_band_eV": null}], "formation_energy_with_fermi_level_at_valence_band_top_eV": {"+1": -6.94, "0": null}, "formation_energy_with_fermi_level_in_mid_gap_eV": -2.62, "growth_for_these_energies": {"favours_the_defect": "most", "chemical_potentials_from_elements_at_0_K_eV": {"Y": 0.0, "Sr": -0.54}, "in_equilibrium_with": ["the phases into which the crystal would decompose, in its place", "elemental Y", "solid BaF₂ from the Materials Project", "solid SrF₂ from the Materials Project", "solid Ba₄Y₃F₁₇ from the Materials Project"]}, "unpaired_electrons": {"+1": 0, "0": 1}}, "structure": {"cell": {"a": 5.894}, "sites": [["Ba", "1a", 0, 0, 0], ["Sr", "3c", 0, 0.5, 0.5], ["F", "8g", 0.2574, 0.2574, 0.2574]], "relaxed_in": "r²SCAN", "starting_structure": "a calculated one from the Alexandria database"}, "ground_state": {"method": "r²SCAN", "program": "our DFT code", "energy_above_hull_meV_per_atom": 14, "magnetic_order": "none"}, "notes_on_the_results": {"notes": ["Charges from +1 to −3 were calculated, in a supercell of 48 atoms whose images lie 10.2 Å apart. There, at one mean-value k-point, away from Γ, VASP relaxed 18 defect structures with PBEsol, and then, with r²SCAN, the best at each charge that the defect held. A relaxation stops, often at its first step in the second functional, once it is predicted to gain under 4 meV more in the first or 8 meV in the second, and that gain is counted. One that runs out of steps may have up to 50 meV left. The size correction (after Kumagai and Oba) uses a static permittivity of 7.0.", "Aligned by the mean electrostatic potential, HSE06's valence-band top lies 1.02 eV below r²SCAN's, and its conduction-band bottom 0.39 eV above r²SCAN's, whose gap is 7.22 eV with the supercell's settings. Unless it is said below, a deep level stays put while those edges move, so its depth changes by that edge's shift.", "It isn't known whether the defect can turn negative.", "At a charge of +1, it has 8 F at 2.32 Å, where Sr had 8 F at 2.53 Å. At a charge of 0 the defect has the localised electron. 88% of its orbital is on one Y. The Y's 8 bonds to F, of 2.32 Å, lengthen by 0.14 Å.", "These energies put the crystal 14 meV per atom above its competing phases of other formulas, which is within the functional's error, so it is taken as level with them, which narrows the chemical potentials' range or fixes them.", "The following capture's numbers are only for information, and aren't settled, since the energy of one of its two charges isn't. At a charge of 0 the defect can capture a hole from the valence-band top, which frees 7.39 eV. The atoms then move, by 2.3 amu^½ Å in mass-weighted distance, and give 1.60 eV to phonons, so the emission peaks at 5.79 eV. Of that relaxation, 0.73 eV is the correction for the cell's size, mostly for the ions' polarisation beyond it. The motion and its forces are only those within the cell. By the forces that set off that motion, the phonons' mean energy is 42 meV, and so the Huang–Rhys factor is 39. That makes the band 0.61 eV wide at half its height in the cold, and 0.74 eV at 300 K. The two states' parabolas cross 5.2 eV up, which is the classical barrier to capture without light. Any error in HSE06's gap passes into these energies.", "At a charge of −1 the extra electrons spread widely from each of the search's usual starting structures that settled in PBEsol, whose conduction band lies too low. So three distorted starting structures were relaxed again at a k-point where that band lies 0.62 eV higher. The lowest structure that kept those electrons localised gave no such state back at the usual k-point, with its atoms held. A DX centre isn't ruled out.", "Where this defect's charge is −2 or −3, an atom has left its site, or a carrier lies some way off, so the defect has no clear centre. The size correction's point charge is then put at whichever of several places, among the defect's parts, makes the correction largest. One point charge describes so extended a defect only roughly, so those energies and their levels are less sure.", "At a charge of 0 the electron settles deeply on Y, whose empty d levels r²SCAN may put far too low, so that charge's energy and levels aren't settled.", "These numbers aren't settled, and are only for information. With the Fermi level at the valence-band top, the formation energy came out at 0.45 eV at a charge of 0. A localised carrier's energy is from an orbital of the distorted cell without it, and moves with its band edge from r²SCAN to HSE06. Counted from the valence-band top, the runs put the level (+1/0) at 7.39 eV.", "F₂ is taken as no richer than at 1000 K and 1 bar, and all else is at 0 K. With the Fermi level less than 6.94 eV above the valence-band top its energy is below zero, so it would form until it had pushed the Fermi level back.", "Any figure here that rests on the energy at a charge of −2 or −3 may be only rough. The size correction takes the defect for one point charge, which fits at least one of its states there poorly.", "At a charge of −3 another of the defect's structures may be lower than the one that was picked from the search in PBEsol, so that state's energy may be some tenths of an eV too high."], "on_the_method": {"known_error": "Twenty donors' levels were 0.15 eV from measured ones on average, but the seven deeper than 0.1 eV were 0.4 off and the worst 1.4; formation energies were 0.5 eV off for Schottky and Frenkel pairs, nearly all in halides, and a like calculation of neutral oxygen vacancies was 0.8 eV off."}}, "run_times": {"this_property": ["Our DFT code, r²SCAN single point (12 atoms, 54 k-points): 6 s on 4 vCPUs (AMD EPYC).", "Our DFT code, HSE06 single point (12 atoms, 32 k-points): 12 s on 16 vCPUs (AMD EPYC).", "Our DFT code, r²SCAN single point with band energies (12 atoms, 5×5×5 k-mesh, bands at 4 k-points): 7 s on 4 vCPUs (AMD EPYC).", "Our DFT code, r²SCAN DFPT Γ-point phonons, permittivity and Born charges with their ground state (12 atoms, 54 k-points, further k-points of its own for the field's response): 15 s on 16 vCPUs (AMD EPYC).", "pydefect, finite-size charge corrections, 26 runs: 2 to 3 s each on 4 vCPUs (AMD EPYC), summing to 62 s.", "Its runs, timed or not, include those on the perfect crystal, and any on an element, but not those behind its hull of competing phases."]}}